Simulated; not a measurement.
{"series": "Ions by the loss of L from PdCl2L (L neutral), in the gas", "what_changes": "the ligand L", "about": "These values are gathered from the members' own records, and the series may have further members that aren't given here. A pair of members is compared in the methods that have both. The methods disagree on it if two put it in opposite orders, each by more than any stated margin, and it's otherwise too close to tell if one is within that margin. Signs are counted likewise. A percentage is null where the mean size is within the margin. Agreement between methods doesn't show that they're right.", "quantities": [{"quantity": "the threshold at 0 K of dissociative ionisation, in eV", "methods_and_checks": ["A threshold is the least energy that an electron has to bring for the parts at rest, with no barrier or resonance calculated, and a negative one means that the step gives out energy. Single points in PySCF, in a triple-zeta basis with diffuse functions (quadruple zeta for CCSD(T)), on ωB97X-D3(BJ) structures, with a shared spin–orbit shift and, unless the value is vertical, zero-point energy. A member may never have been made. Each ion has the lowest form that any start reached. Other isomers weren't searched for, and may lie lower. The check that follows covers only the members that are marked as within it. On 16 measured thresholds of dissociative ionisation (of halomethanes, three hydrides and three carbonyls), ωB97M-V is off by a mean of 0.25 eV (2.1%), which passes the limit of 3% that was set beforehand, as do its trends."], "members": [{"member": "e⁻ + PdCl2(cod) → PdCl2⁺ + cod + 2 e⁻ (L = cod, 1,5-cyclooctadiene)", "ωB97M-V": 13.27, "PBE0-D3(BJ)": 13.04, "r²SCAN-D4": 12.94, "B2GP-PLYP-D3(BJ)": 13.8}, {"member": "e⁻ + PdCl2(PMe3) → PdCl2⁺ + PMe3 + 2 e⁻ (L = PMe3, trimethylphosphine)", "ωB97M-V": 13.66, "PBE0-D3(BJ)": 13.42, "r²SCAN-D4": 13.14, "B2GP-PLYP-D3(BJ)": 14.13}, {"member": "e⁻ + PdCl2(tmeda) → PdCl2⁺ + tmeda + 2 e⁻ (L = tmeda, tetramethylethylenediamine)", "ωB97M-V": 13.81, "PBE0-D3(BJ)": 13.4, "r²SCAN-D4": 13.17, "B2GP-PLYP-D3(BJ)": 14.21}], "agreement": {"margin": 0.05, "all methods": {"on_each_member's_sign": {"agree": 3, "disagree": 0}, "on_each_pair's_order": {"agree": 2, "disagree": 0, "too_close_to_tell": 1}}, "PBE0-D3(BJ) against ωB97M-V": {"on_each_member's_sign": {"agree": 3, "disagree": 0}, "on_each_pair's_order": {"agree": 2, "disagree": 0, "too_close_to_tell": 1}, "mean_difference": -0.293, "mean_absolute_difference_as_percent_of_the_mean_size": 2.2, "mean_absolute_difference_in_changes_between_members_as_percent_of_their_mean_size": 33.3}, "r²SCAN-D4 against ωB97M-V": {"on_each_member's_sign": {"agree": 3, "disagree": 0}, "on_each_pair's_order": {"agree": 2, "disagree": 0, "too_close_to_tell": 1}, "mean_difference": -0.497, "mean_absolute_difference_as_percent_of_the_mean_size": 3.7, "mean_absolute_difference_in_changes_between_members_as_percent_of_their_mean_size": 57.4}, "B2GP-PLYP-D3(BJ) against ωB97M-V": {"on_each_member's_sign": {"agree": 3, "disagree": 0}, "on_each_pair's_order": {"agree": 3, "disagree": 0}, "mean_difference": 0.467, "mean_absolute_difference_as_percent_of_the_mean_size": 3.4, "mean_absolute_difference_in_changes_between_members_as_percent_of_their_mean_size": 24.1}}}, {"quantity": "the threshold at 0 K of dissociative attachment, with the electron on what remains, in eV", "methods_and_checks": ["A threshold is the least energy that an electron has to bring for the parts at rest, with no barrier or resonance calculated, and a negative one means that the step gives out energy. Single points in PySCF, in a triple-zeta basis with diffuse functions (quadruple zeta for CCSD(T)), on ωB97X-D3(BJ) structures, with a shared spin–orbit shift and, unless the value is vertical, zero-point energy. A member may never have been made. Each ion has the lowest form that any start reached. Other isomers weren't searched for, and may lie lower. Thresholds of attachment aren't checked against measurements."], "members": [{"member": "e⁻ + PdCl2(cod) → PdCl2⁻ + cod (L = cod, 1,5-cyclooctadiene)", "note": "ωB97M-V lies 0.36 eV outside the other functionals' range for this value, so the main value is unsure. In smaller compounds of transition metals where it did so, CCSD(T) usually lay towards the others.", "ωB97M-V": -1.58, "PBE0-D3(BJ)": -1.22, "r²SCAN-D4": -0.77, "B2GP-PLYP-D3(BJ)": -1.01}, {"member": "e⁻ + PdCl2(PMe3) → PdCl2⁻ + PMe3 (L = PMe3, trimethylphosphine)", "note": "ωB97M-V lies 0.34 eV outside the other functionals' range for this value, so the main value is unsure. In smaller compounds of transition metals where it did so, CCSD(T) usually lay towards the others.", "ωB97M-V": -1.18, "PBE0-D3(BJ)": -0.84, "r²SCAN-D4": -0.57, "B2GP-PLYP-D3(BJ)": -0.68}, {"member": "e⁻ + PdCl2(tmeda) → PdCl2⁻ + tmeda (L = tmeda, tetramethylethylenediamine)", "ωB97M-V": -1.04, "PBE0-D3(BJ)": -0.86, "r²SCAN-D4": -0.54, "B2GP-PLYP-D3(BJ)": -0.6}], "agreement": {"margin": 0.05, "all methods": {"on_each_member's_sign": {"agree": 3, "disagree": 0}, "on_each_pair's_order": {"agree": 2, "disagree": 0, "too_close_to_tell": 1}}, "PBE0-D3(BJ) against ωB97M-V": {"on_each_member's_sign": {"agree": 3, "disagree": 0}, "on_each_pair's_order": {"agree": 2, "disagree": 0, "too_close_to_tell": 1}, "mean_difference": 0.293, "mean_absolute_difference_as_percent_of_the_mean_size": 23.2, "mean_absolute_difference_in_changes_between_members_as_percent_of_their_mean_size": 33.3}, "r²SCAN-D4 against ωB97M-V": {"on_each_member's_sign": {"agree": 3, "disagree": 0}, "on_each_pair's_order": {"agree": 2, "disagree": 0, "too_close_to_tell": 1}, "mean_difference": 0.64, "mean_absolute_difference_as_percent_of_the_mean_size": 50.5, "mean_absolute_difference_in_changes_between_members_as_percent_of_their_mean_size": 57.4}, "B2GP-PLYP-D3(BJ) against ωB97M-V": {"on_each_member's_sign": {"agree": 3, "disagree": 0}, "on_each_pair's_order": {"agree": 3, "disagree": 0}, "mean_difference": 0.503, "mean_absolute_difference_as_percent_of_the_mean_size": 39.7, "mean_absolute_difference_in_changes_between_members_as_percent_of_their_mean_size": 24.1}}}]}